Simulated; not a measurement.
{"formula": "RbSnSbTe3", "space_group": "P2_1/m", "property": "Mössbauer parameters", "of": {"nucleus": "121Sb"}, "method": {"name": "r²SCAN+rVV10", "program": "dft", "known_error": "In our tests its isomer shifts missed 16 measured ones by 0.5 mm/s on average, and its quadrupole couplings missed 83 measured ones of various elements, three of them Sb's, by 10% in the median."}, "notes": ["The parameters are for atoms at rest. Velocities are for the γ ray of 37.13 keV. The coupling is eQVzz, for the ground level's tabulated quadrupole moment Q of −543 mb (Stone, IAEA, INDC(NDS)-0833, 2021).", "The isomer shift is against InSb, from the density at the nucleus by a straight line that is fitted to the measured shifts of 16 sites. In our tests that line put InSb itself at +0.47 mm/s, and not at zero. How well it ranks similar crystals hasn't been tested.", "Spin–orbit coupling is left out, which can move the gradients at and beside Sn, Sb and Te. In our tests it moved some heavy elements' by next to nothing, and Bi's in Bi₂Se₃ by over half.", "The remaining notes are on the crystal's structure and ground state.", "Without spin–orbit coupling, a narrow gap in r²SCAN+rVV10 of a compound of Sb, Te, Hg or Tl can be too wide as well as too narrow.", "With spin–orbit coupling a gap in r²SCAN+rVV10 is usually too narrow, so it needn't be nearer the real one than the gap without."], "structure": {"cell": {"a": 9.381, "b": 4.382, "c": 11.751, "beta": 109.91}, "sites": [["Rb", "2e", 0.2266, 0.25, 0.275], ["Sn", "2e", 0.1282, 0.25, 0.5524], ["Sb", "2e", 0.6337, 0.25, 0.1536], ["Te", "2e", 0.1192, 0.25, 0.7935], ["Te", "2e", 0.6076, 0.25, 0.8968], ["Te", "2e", 0.6501, 0.25, 0.4289]], "relaxed_in": "r²SCAN+rVV10", "starting_structure": "a calculated one from the Alexandria database"}, "values": {"sites": {"Sb": {"isomer_shift_mm_per_s": -7.03, "quadrupole_coupling_mm_per_s": 1.1, "Vzz_1e21_V_per_m2": -2.5, "asymmetry": 0.67, "Vzz_axis": "at 22° to its shortest bond (to Te)"}}}, "ground_state": {"method": "r²SCAN+rVV10", "program": "dft", "energy_above_hull_meV_per_atom": 12, "magnetic_order": "none"}, "notes_on_the_results": {"notes": ["By Löwdin's projections, Sb's valence shell holds 1.96 s and 2.63 p electrons, of which the p orbital along the axis of Vzz holds 0.88 electrons, and the two across it 0.87 each on average. These counts move charge from anions to cations, so they compare only between sites with like neighbours, and to about 0.03 electron. In our tests an imbalance of under 0.2 electron followed the gradient poorly. In a few test crystals an s electron was worth about −19 mm/s of shift, and a p electron +1."]}, "run_times": {"this_property": ["r²SCAN+rVV10 single point with electric field gradients (12 atoms, 96 k-points): 31 s on 16 vCPUs (Intel Xeon).", "r²SCAN+rVV10 single point (12 atoms, 96 k-points): 33 s on 16 vCPUs (Intel Xeon).", "Together these used 17 vCPU-minutes."]}}